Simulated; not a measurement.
{"formula": "DyNiSb", "space_group": "F-43m", "property": "the gap in a hybrid made for molecules, with unscreened exchange at long range", "method": {"name": "a long-range corrected hybrid, starting from the crystal as relaxed in r²SCAN", "program": "dft", "settings": {"hybrid": "LC-wPBE"}, "run_in": "LC-ωPBE", "as_run": ["The DFT code calculated the crystal as relaxed in r²SCAN, with no atom moved, in LC-ωPBE, which has no exact exchange at short range and 100% at long range, on PBE."], "in_general": "CAM-B3LYP (Yanai et al., 2004) and LC-ωPBE (Vydrov and Scuseria, 2006) lack a crystal's screening. Spin–orbit coupling and zero-point motion are left out. Allowing for those, in our tests CAM-B3LYP's gaps were 1 to 3 eV too wide in semiconductors and main-group oxides, and LC-ωPBE's 4 to 5, reaching 5 and 7 with partly filled d shells. CAM-B3LYP was within about 1 eV in alkali halides and alkaline-earth fluorides. The DFT code gives the levels and the moments. Our own scripts find the band edges, taking levels between the k-mesh's points from a like hybrid of shorter range.", "caveats": ["The 4f electrons of Dy are held in the core, so these bands lack their levels, some of which may really lie inside a gap.", "Our PAW files hold the 4f electrons of Dy in the core, as those of a trivalent ion, so its 4f moments and levels are left out unless a method treats that shell by name."]}, "notes": ["The DFT code calculated the crystal as relaxed in r²SCAN, with no atom moved, in LC-ωPBE, which has no exact exchange at short range and 100% at long range, on PBE.", "The 4f electrons of Dy are held in the core, so these bands lack their levels, some of which may really lie inside a gap."], "structure": {"cell": {"a": 6.309}, "sites": [["Dy", "4a", 0, 0, 0], ["Ni", "4c", 0.25, 0.25, 0.25], ["Sb", "4b", 0.5, 0.5, 0.5]], "relaxed_in": "r²SCAN", "starting_structure": "a measured one from the Crystallography Open Database"}, "values": {"band_gap_by_LC-ωPBE_in_eV": 4.0}, "notes_on_the_results": {"notes": ["Band gap (LC-ωPBE): 4.00 eV, indirect, from Γ to X. The least direct gap is 5.10 eV, at Γ. r²SCAN's own gap is 0.42 eV, and its least direct gap is 1.33 eV."]}, "run_times": {"this_calculation": ["LC-ωPBE single point (3 atoms, 6×6×6 k-mesh): 18 s on 16 vCPUs (Intel Xeon).", "The DFT code, double-range-separated hybrid single point with band energies (3 atoms, 6×6×6 k-mesh, bands at 1 k-point): 19 s on 16 vCPUs (Intel Xeon).", "Together these used 9.9 vCPU-minutes."]}}